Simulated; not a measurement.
{"formula": "Ba5Nb5O14", "space_group": "P2/m", "property": "magnetic ground state among collinear orders", "method": {"name": "r²SCAN", "program": "dft", "known_error": "On oxides and halides that come out as metals without a U in our tests, it told rightly whether a magnet has a net moment or is an antiferromagnet in 25 of 44, and gave moments to 32 of 38 that have no magnetic order. Its competing phases and elements may have used one too. Put on one zero, their energies agreed within 0.13 meV per atom in nine of ten, but about one magnetic run in fifty ended in another state."}, "notes": ["The moments are spins alone, and a site's is that within a sphere whose radius is about 0.4 of its atom's shortest bond.", "A label such as Nb1 counts that element's sites, in the structure's order.", "The polarisation is averaged over about 0.1 eV.", "Without a U, r²SCAN can turn an insulating oxide or halide with moments into a metal.", "r²SCAN can give a metal moments that are too large, or that the real one lacks, and can choose the wrong order."], "caution": "Some of these results are doubtful; see the notes after them.", "values": {"magnetic_order": "ferromagnetic", "kind_of_order_is_decided_in_this_method": false, "net_moment_μB_per_formula_unit": 0.4, "magnetisation_T": 0.013, "site_moments_μB": {"Nb1": 0.07, "Nb2": 0.07}, "spin_polarisation_at_fermi_level_percent": 2, "list_of_orders": [{"order": "parallel spins", "energy_meV_per_magnetic_atom": 0}, {"order": "no moments", "energy_meV_per_magnetic_atom": 3.6}]}, "structure": {"cell": {"a": 9.163, "b": 4.093, "c": 9.176, "beta": 90.1}, "sites": [["Ba", "1a", 0, 0, 0], ["Ba", "2m", 0.2003, 0, 0.6001], ["Ba", "2m", 0.3993, 0, 0.2006], ["Nb", "1h", 0.5, 0.5, 0.5], ["Nb", "2n", 0.0994, 0.5, 0.3003], ["Nb", "2n", 0.3012, 0.5, 0.9], ["O", "1e", 0.5, 0.5, 0], ["O", "1g", 0.5, 0, 0.5], ["O", "2m", 0.0975, 0, 0.3041], ["O", "2m", 0.3005, 0, 0.8998], ["O", "2n", 0.1006, 0.5, 0.796], ["O", "2n", 0.1992, 0.5, 0.0975], ["O", "2n", 0.2969, 0.5, 0.4028], ["O", "2n", 0.4053, 0.5, 0.7018]], "relaxed_in": "r²SCAN", "starting_structure": "a calculated one from the Alexandria database"}, "ground_state": {"method": "r²SCAN", "program": "dft", "energy_above_hull_meV_per_atom": 69}, "notes_on_the_results": {"notes": ["By their coarse meshes of k-points, the list's energies can be several meV off.", "The magnetic order is undecided, since the lowest states are too close to rank with confidence. One of them has no moments, and the values are for another. The pairs that O bridges at over 140° are Nb–O–Nb at 4.10 Å (178 to 180°).", "No state is clearly lower than this one, of those found from nine collinear starts. The list's distances and energies, per magnetic atom, are from rougher runs with fewer k-points, on the structure relaxed from parallel spins. With the full k-points, and relaxed only where that promised a gain, the best other state lies 0.6 meV per magnetic atom higher. One rougher run, whose opposed spins are slight within the atomic spheres, ended 2.7 meV per magnetic atom above parallel spins, and isn't counted among the other states. The atoms that count as magnetic here are 3/5 of the Nb."]}}